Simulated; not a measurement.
{"formula": "C12H16CaK2N12O16", "space_group": "C2/m", "property": "point defect", "of": {"defect": "N vacancy", "site": ["N", "4g", 0, 0.1489, 0]}, "method": {"name": "HSE06 supercell at one k-point, with the atoms held where r²SCAN+rVV10 left them after a search in PBEsol, and corrected for its size", "program": "VASP 6.6.1, with our DFT code for the band gap and the permittivities, and pydefect 0.10.1 for the correction", "known_error": "Seven anion vacancies' levels were 0.5 eV from measured ones on average."}, "notes": ["The remaining notes are on the crystal's structure and ground state.", "The gap in r²SCAN+rVV10 is typically 20 to 30% too narrow, by our tests."], "caution": "Some of these results are doubtful; see the notes after them.", "structure": {"cell": {"a": 10.487, "b": 16.267, "c": 6.841, "beta": 97.97}, "sites": [["K", "4i", 0.3602, 0, 0.2213], ["Ca", "2a", 0, 0, 0], ["C", "4g", 0, 0.3208, 0], ["C", "4h", 0, 0.3141, 0.5], ["C", "8j", 0.1024, 0.1832, 0.5909], ["C", "8j", 0.1032, 0.1901, 0.0906], ["O", "4g", 0, 0.3962, 0], ["O", "4h", 0, 0.3894, 0.5], ["O", "4i", 0.1058, 0, 0.3318], ["O", "4i", 0.1923, 0, 0.8579], ["O", "8j", 0.1997, 0.1476, 0.676], ["O", "8j", 0.1999, 0.1538, 0.1748], ["N", "4g", 0, 0.1489, 0], ["N", "4h", 0, 0.1414, 0.5], ["N", "8j", 0.1009, 0.2681, 0.59], ["N", "8j", 0.1005, 0.2751, 0.0911], ["H", "8j", 0.0753, 0.0482, 0.398], ["H", "8j", 0.1787, 0.2986, 0.6681], ["H", "8j", 0.1776, 0.306, 0.1687], ["H", "8j", 0.2018, 0.0487, 0.7766]], "relaxed_in": "r²SCAN+rVV10", "starting_structure": "a measured one from the Crystallography Open Database"}, "values": {"host_band_gap_eV": 6.2, "stable_charges": [1, 0, -1], "further_charges_may_be_stable": true, "transition_levels": [{"charges": "+1/0", "above_valence_band_eV": 3.18, "below_conduction_band_eV": 3.02}, {"charges": "0/-1", "above_valence_band_eV": 5.12, "below_conduction_band_eV": 1.08}]}, "ground_state": {"method": "r²SCAN+rVV10", "program": "our DFT code", "energy_above_hull_meV_per_atom": 6, "magnetic_order": "none"}, "notes_on_the_results": {"notes": ["Charges from +3 to −1 were calculated, in a supercell of 118 atoms whose images lie 10.5 Å apart. There, at one mean-value k-point, away from Γ, VASP relaxed 14 defect structures with PBEsol, and then, with r²SCAN+rVV10, the best at each charge that the defect held. A relaxation stops, often at its first step in the second functional, once it is predicted to gain under 4 meV more in the first or 8 meV in the second, and that gain is counted. One that runs out of steps may have up to 50 meV left. The size correction (after Kumagai and Oba) uses a static permittivity of 4.0 to 9.0 by axis. Of two sites it is on the one that is lowest at a charge of +3, by 0.58 eV in PBEsol. Its other charges were started only there, and on another site its levels may differ. Of the four sites that N has, only three were calculated.", "VASP then ran HSE06 on three of the defect's structures and on the perfect cell, with the atoms held. Those are the states that were stable in r²SCAN or might become so, and the hybrid hasn't tested any other charge. The valence-band top is the perfect cell's highest level, moved by r²SCAN's step from its k-point to the true top, and the gap of 6.2 eV is HSE06's by our DFT code.", "As the Fermi level rises through the gap, the defect's charge goes from +1 to 0, then −1. (+1/0) lies 3.18 eV above the valence-band top and 3.02 eV below the conduction-band bottom. (0/−1) lies 5.12 eV above the valence-band top and 1.08 eV below the conduction-band bottom.", "Counting from the valence-band top, the study from r²SCAN+rVV10's energies, in the same gap, has (+1/0) at 3.05 eV; (0/−1) at 4.97 eV.", "At a charge of +1, its 2 nearest C (at first 1.35 Å away) move about 0.15 Å inwards. At a charge of 0, with one unpaired electron and 89% of the atoms' spin on three O and two C, its 2 nearest C (at first 1.35 Å away) move about 0.25 Å inwards. At a charge of −1, its 2 nearest C (at first 1.35 Å away) move about 0.3 Å inwards.", "It didn't settle on every site, so a lower one may have been missed.", "The study in r²SCAN has these doubts, which the hybrid hasn't tested. With the Fermi level at the valence-band top, O on N's site and a distant vacancy of O together cost 0.8 eV less, so there this vacancy may turn into such a pair.", "HSE06 often makes so wide a gap too narrow, by a few tenths of an eV or, in the widest, by over 2 eV, so levels may lie further from one edge or both than is given, and one just inside the true gap may be missed."]}, "run_times": {"this_property": ["Our DFT code, r²SCAN single point, 2 runs (59 atoms): 14 s (24 k-points) and 21 s (80 k-points) on 16 vCPUs (AMD EPYC).", "Our DFT code, r²SCAN single point with band energies, 3 runs (59 atoms): from 17 s (24 k-points, bands at 32 k-points) to 23 s (36 k-points, bands at 4 k-points) on 16 vCPUs, summing to 62 s.", "Our DFT code, HSE06 single point with band energies (59 atoms, 12 k-points, bands at 3 k-points): 5.1 min on 16 vCPUs (Intel Xeon).", "Our DFT code, r²SCAN DFPT Γ-point phonons, permittivity and Born charges with their ground state (59 atoms, 24 k-points, further k-points of its own for the field's response): 4.2 min on 16 vCPUs (Intel Xeon).", "pydefect, finite-size charge corrections, 14 runs: 2 to 3 s each on 4 vCPUs, summing to 30 s.", "Its runs, timed or not, include those on the perfect crystal, and the semilocal search for the defect's structures."]}}